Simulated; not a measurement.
{"material": "amorphous HfO₂", "defect": "interstitial Zn", "method": "These results are calculated by density functional theory, in the hybrid HSE06 unless a key names another functional. The film is modelled by 6 periodic cells, with no surface, which were chosen from 12 for a low energy and a wide gap. First the learned potential PET-MAD-S 1.6 quenched them from the melt at about 70 K/ps, with springs to keep hot anions from pairing. r²SCAN then aged each by keeping whichever of over 100 local disturbances lowered it, and r²SCAN+rVV10 relaxed it to zero stress. Plain r²SCAN then relaxed its atoms once more. Each site is a random hollow of a cell. The film only relaxes about the defect, and isn't melted or annealed with it, so an impurity that was there during growth may be bonded otherwise. The search can move the defect by a bond or more, and to another place at each charge. Our plane-wave PAW DFT code relaxed each charge at fixed volume and spin, first in r²SCAN (500 eV) from distorted starts and from the neighbouring charges' structures, and then in HSE06 (450 eV) from the best of those, at Γ. Spin–orbit coupling and zero-point motion are left out. Charged cells have Kumagai and Oba's correction, and vertical levels that of Gake et al., both in our own code, with the film's dielectric constants from perturbation theory in r²SCAN, at Γ in one to three of its cells.", "known_error": "In our tests, mostly on vacancies, H and main-group guests in oxides and nitrides, a site's thermodynamic level in HSE06 moved by 0.05 eV in VASP at the same structures (root mean square), by 0.2 in a cell four times as large, and by 0.2 with 60% more starts, which moved a mean of six sites by 0.1. Most hardly moved, and a few by 1 eV or more. Those starts moved HSE06's vertical levels by 0.4 eV, and formation energies in both HSE06 and r²SCAN by 0.2, apart from two sites in Si₃N₄. Where we compared them, HSE06's gaps of such cells lay from about 1.5 eV under measured ones (SiO₂ and AlN) to about 1 over (Nb₂O₅), so whether a level near an edge is in a real film's gap isn't settled.", "check_against_measurements": "In HSE06, eleven vertical levels in amorphous oxides were 0.9 eV from measured absorption, photoemission and detrapping energies (root mean square), which misses our bar of 0.6, though an absorption also has the attraction that these leave out. The error in a change was 1.2 eV, against 2.1 for predicting none. HSE06's thermodynamic levels in two silicate glasses failed against redox potentials in melts: under 80% of pairs were in order, and changes were worse than predicting none. A melt compensates each charge and these cells don't, and the errors follow the defect's charge, by about 1 eV for each unit.", "definitions": "A level is the Fermi level at which two relaxed charges are equal in energy, whatever barrier lies between them. A vertical level keeps the atoms of its first charge, and has no attraction between electron and hole. Each method's edges are its own highest filled and lowest empty levels of the same cell with nothing added. They can be tail states, and they and the film's own traps can lie on the miscoordinated atoms that a fast quench leaves. U is the level at which a charge gains an electron less that at which it loses one. It is given only at sites where every carrier is on or beside the defect, and the spin on the Zn changes in both steps with no bond between anions made or broken, so its mean needn't be the difference of the mean levels. A carrier counts as spread if under about half of it lies in a sphere of 15 atoms' volume. So small a cell can't hold a shallow, hydrogen-like state. A state with no unpaired electron is spin-restricted. Each method has its own state of each charge, which is the lowest that it found, except that one with a spread carrier has to be 0.7 eV lower to count, and one with a carrier trapped elsewhere 0.5 eV. Charges that weren't tried can be lower, as the film itself can trap further carriers. A bond is any contact within 0.45 Å of the covalent radii's sum that no third atom bridges at over 80°. Formation energies have the Fermi level at the method's own valence edge, and exchange atoms with hcp Zn. They leave out what the glass itself gained, where undoing the defect shows a gain. If the Zn held all the change, its formal valence would be the charge. An atom's spin or share is that in its Voronoi cell.", "charges_tried": ["+2", "+1", "0"], "site": "6 of 6", "place_angstrom": [5.22, 9.2, 0.66], "the_host_cells_atoms_by_number_of_bonds_in_r2scan": {"Hf": {"5": 1, "6": 12, "7": 19, "8": 4}, "O": {"2": 3, "3": 42, "4": 25, "5": 2}}, "structure_before_relaxing_made_from_the_r2scan_host": {"lattice_angstrom": [[11.318, 0.218, -0.187], [0.216, 10.967, -0.018], [-0.187, -0.018, 10.689]], "positions_angstrom": {"Hf1": [10.1, 7.27, 6.88], "Hf2": [10.08, 7.34, -0.16], "Hf3": [4.22, 4.71, 1.27], "Hf4": [3.18, 8.56, 7.41], "Hf5": [4.3, 5.72, 5.97], "Hf6": [0.74, 1.91, 9.26], "Hf7": [3.31, 7.65, 10.53], "Hf8": [9.92, 6.94, 3.65], "Hf9": [4.31, 1.42, 3.61], "Hf10": [8.03, 4.73, 6.18], "Hf11": [7.99, 10.23, 10.1], "Hf12": [1.18, 5.61, 9.34], "Hf13": [7.8, 1.91, 4.42], "Hf14": [5.63, 3.45, 8.88], "Hf15": [8.94, 9.8, 5.06], "Hf16": [10.22, 3.78, 3.94], "Hf17": [-0.33, 9.79, 8.67], "Hf18": [8.78, 4.35, 9.51], "Hf19": [6.71, 10.39, 2.45], "Hf20": [6.57, 7.14, 8.35], "Hf21": [2.04, 3.28, 3.38], "Hf22": [1.45, 6.5, 2.17], "Hf23": [1.15, 5.49, 5.66], "Hf24": [7.9, 4.55, 2.11], "Hf25": [3.75, 8.6, 3.21], "Hf26": [6.62, 7.55, 4.53], "Hf27": [10.22, 2.08, 1.03], "Hf28": [1.9, 0.21, 1.03], "Hf29": [3.78, 1.9, 6.77], "Hf30": [4.54, -0.04, 9.56], "Hf31": [0.54, 1.5, 5.99], "Hf32": [6.94, 7.34, 1.05], "Hf33": [6.18, 10.42, 6.59], "Hf34": [1.08, 9.06, 5.13], "Hf35": [10.05, 9.96, 1.89], "Hf36": [8.76, 1.84, 7.6], "O37": [9.69, 5.17, 2.56], "O38": [3.11, 9.21, 5.15], "O39": [9.78, 5.43, 5.28], "O40": [1.72, 8.12, 3.36], "O41": [7.88, 0.41, 6.14], "O42": [3.01, 9.28, 1.21], "O43": [3.91, 9.16, 9.28], "O44": [-0.02, 0.03, 1.91], "O45": [1.46, 3.71, 9.03], "O46": [4.67, 6.93, 7.61], "O47": [5.22, 1.12, 5.49], "O48": [6.82, 5.11, 8.75], "O49": [8.09, 9.11, 1.48], "O50": [5.84, 8.35, 2.53], "O51": [0.67, 3.43, 5.29], "O52": [7.43, 2.56, 8.99], "O53": [6.85, 9.63, 4.55], "O54": [2.89, 4.73, 4.82], "O55": [10.83, 1.2, 7.48], "O56": [6.56, 8.44, 6.69], "O57": [8.64, 3.49, 0.59], "O58": [6.64, 10.46, 8.54], "O59": [4.18, 3.32, 2.84], "O60": [8.41, 6.46, 7.53], "O61": [6.31, 1.42, 3.07], "O62": [10.65, 7.96, 8.67], "O63": [4.65, 7.15, 4.48], "O64": [10.56, 7.67, 1.81], "O65": [8.84, 0.55, 0.82], "O66": [4.28, 10.51, 7.26], "O67": [7.81, 4.04, 4.18], "O68": [8.43, 6.07, 0.42], "O69": [6.09, 5.48, 1.71], "O70": [6.28, 10.68, 0.41], "O71": [13.85, 1.58, 2.38], "O72": [8.97, 2.56, 2.78], "O73": [8.68, 7.77, 5.19], "O74": [9.27, 3.87, 7.57], "O75": [4.69, 10.48, 3.01], "O76": [0.48, 5.53, 3.71], "O77": [0.31, 5.68, 7.47], "O78": [3.1, 5.57, 10.33], "O79": [8.67, 10.98, 3.39], "O80": [-0.68, 5.29, -0.74], "O81": [1.95, 1.55, 7.47], "O82": [4.43, 3.86, 7.11], "O83": [10.03, 2.55, 9.59], "O84": [2.17, 4.61, 1.87], "O85": [4.95, 3.51, 10.67], "O86": [4.87, 1.65, 8.45], "O87": [10.4, 9.15, 3.78], "O88": [9.76, 2.22, 5.3], "O89": [2.78, 1.97, 4.98], "O90": [3.51, 6.84, 1.9], "O91": [2.57, 6.8, 6.28], "O92": [0.65, 10.94, 4.84], "O93": [10.21, 9.42, -0.15], "O94": [1.0, 6.91, 0.3], "O95": [5.38, 7.29, 10.3], "O96": [8.98, 0.03, 8.69], "O97": [7.32, 2.83, 6.29], "O98": [11.37, 7.46, 5.24], "O99": [12.01, 2.19, 11.05], "O100": [2.2, 7.41, 8.86], "O101": [10.13, 9.39, 6.61], "O102": [0.15, 2.76, 2.81], "O103": [7.8, 8.15, 9.74], "O104": [3.03, 0.9, 10.38], "O105": [7.86, 6.76, 3.06], "O106": [1.33, 9.34, 7.2], "O107": [0.72, -0.22, 9.83], "O108": [6.39, 5.84, 5.77], "Zn109": [5.22, 9.2, 0.66]}}, "gap_in_hse06_ev": 5.61, "gap_in_r2scan_ev": 4.49, "levels": [{"charges": "+2/+1", "above_valence_edge_in_hse06_ev": 4.85, "below_conduction_edge_in_hse06_ev": 0.76, "above_valence_edge_in_r2scan_ev": 3.96}, {"charges": "+1/0", "above_valence_edge_in_hse06_ev": 3.47, "below_conduction_edge_in_hse06_ev": 2.14, "above_valence_edge_in_r2scan_ev": 2.68}, {"charges": "+2/0", "above_valence_edge_in_hse06_ev": 4.16, "below_conduction_edge_in_hse06_ev": 1.45, "above_valence_edge_in_r2scan_ev": 3.32}], "vertical_levels": [{"from_charge": "+1", "to_charge": "+2", "above_valence_edge_in_hse06_ev": 2.17, "below_conduction_edge_in_hse06_ev": 3.44}, {"from_charge": "+1", "to_charge": "0", "above_valence_edge_in_hse06_ev": 4.75, "below_conduction_edge_in_hse06_ev": 0.86}, {"from_charge": "0", "to_charge": "+1", "above_valence_edge_in_hse06_ev": 2.16, "below_conduction_edge_in_hse06_ev": 3.45}], "u_by_charge_in_hse06_ev": {"+1": -1.38}, "states_in_hse06": [{"charge": "+2", "unpaired_electrons": 0, "lowest_of_the_charges_tried_at_fermi_levels": "below 4.16 eV", "formation_energy_in_r2scan_ev": -4.99, "correction_included_in_hse06_ev": 0.77, "bonds_of_the_added_Zn": "O at 1.95, O at 2.03, O at 2.06, O at 2.11, O at 2.18 Å", "unpaired_electrons_tried_in_either_method": [0], "starts": {"HSE06": 1, "r²SCAN": 12}, "largest_force_ev_per_angstrom": 0.03, "relaxed_positions_of_atoms_that_moved_over_0.15_angstrom": {"Hf2": [10.36, 7.28, -0.12], "Hf3": [4.58, 4.97, 1.6], "Hf6": [0.63, 1.73, 9.14], "Hf7": [3.27, 7.73, 10.71], "Hf11": [7.84, 10.35, 10.11], "Hf12": [1.13, 5.54, 9.2], "Hf13": [7.9, 1.8, 4.49], "Hf14": [5.57, 3.64, 9.45], "Hf15": [8.79, 9.61, 5.1], "Hf18": [8.71, 4.52, 9.43], "Hf20": [6.71, 7.24, 8.16], "Hf24": [7.74, 4.13, 2.11], "Hf26": [6.69, 7.33, 4.14], "Hf29": [3.78, 2.19, 6.84], "Hf32": [6.99, 7.47, 0.97], "Hf36": [8.65, 1.82, 7.82], "O37": [9.33, 5.24, 2.65], "O38": [3.11, 9.16, 5.32], "O40": [1.77, 8.02, 3.51], "O42": [2.9, 9.31, 1.36], "O43": [3.79, 9.21, 9.5], "O45": [1.5, 3.63, 9.22], "O46": [4.86, 7.25, 7.39], "O47": [5.14, 1.19, 5.66], "O48": [6.66, 5.16, 8.74], "O49": [7.96, 9.34, 1.28], "O50": [5.75, 8.45, 2.38], "O52": [7.41, 2.72, 9.18], "O53": [6.73, 9.43, 4.57], "O54": [2.89, 4.93, 4.62], "O56": [7.19, 8.77, 6.99], "O57": [9.01, 3.76, 0.58], "O58": [6.61, 11.03, 8.55], "O59": [4.33, 3.42, 2.92], "O60": [8.51, 6.3, 7.67], "O62": [10.81, 7.84, 8.66], "O64": [10.83, 7.62, 1.82], "O66": [4.36, 10.39, 7.44], "O67": [7.79, 3.89, 4.23], "O68": [8.53, 6.41, 0.01], "O69": [6.38, 5.79, 2.45], "O70": [6.15, 10.91, 0.44], "O71": [13.92, 1.72, 2.3], "O73": [8.65, 7.56, 5.18], "O75": [4.62, 10.55, 3.15], "O76": [0.42, 5.39, 3.62], "O77": [0.32, 5.54, 7.41], "O78": [3.85, 4.33, 10.43], "O79": [8.57, 10.85, 3.4], "O82": [4.3, 4.08, 6.99], "O83": [10.01, 2.38, 9.5], "O84": [2.32, 4.57, 1.77], "O85": [6.06, 3.85, 11.43], "O86": [4.63, 2.0, 8.68], "O88": [9.86, 2.2, 5.13], "O89": [2.82, 2.12, 4.98], "O92": [0.83, 10.91, 4.82], "O93": [10.03, 9.29, -0.19], "O94": [1.31, 6.81, 0.28], "O95": [5.05, 6.78, 10.82], "O100": [2.58, 7.02, 8.96], "O103": [6.96, 8.44, 9.74], "O104": [2.96, 1.04, 10.44], "O105": [8.17, 7.5, 2.77], "O106": [1.31, 9.22, 7.32], "Zn109": [2.87, 14.03, 0.21]}}, {"charge": "+1", "unpaired_electrons": 1, "carriers": "on or beside the defect", "formation_energy_in_r2scan_ev": -1.03, "correction_included_in_hse06_ev": 0.32, "bonds_of_the_added_Zn": "O at 2.01, O at 2.04, O at 2.16, Hf at 2.79 Å", "atoms_with_most_spin": [{"atom": "Zn109", "spin": 0.42}, {"atom": "Hf3", "spin": 0.18, "from_the_added_atom_angstrom": 2.8, "bonds": "O at 2.07, O at 2.10, O at 2.16, O at 2.17, O at 2.19, O at 2.20, Zn at 2.79 Å"}], "other_minima": [{"uncorrected_energy_over_this_in_hse06_ev": 0.12, "unpaired_electrons": 1}], "unpaired_electrons_tried_in_either_method": [1], "starts": {"HSE06": 2, "r²SCAN": 27}, "largest_force_ev_per_angstrom": 0.038, "relaxed_positions_of_atoms_that_moved_over_0.15_angstrom": {"Hf2": [10.31, 7.3, -0.14], "Hf3": [4.36, 4.86, 1.46], "Hf6": [0.63, 1.78, 9.15], "Hf14": [5.7, 3.48, 9.25], "Hf18": [8.84, 4.48, 9.45], "Hf24": [7.61, 4.11, 2.06], "O37": [9.23, 5.21, 2.63], "O45": [1.62, 3.58, 9.26], "O49": [8.05, 9.24, 1.35], "O50": [5.78, 8.46, 2.43], "O54": [2.84, 4.83, 4.72], "O57": [8.86, 3.64, 0.57], "O58": [6.63, 10.84, 8.51], "O60": [8.46, 6.39, 7.66], "O67": [7.67, 3.9, 4.22], "O68": [8.53, 6.29, 0.08], "O69": [6.26, 5.68, 2.08], "O76": [0.34, 5.44, 3.64], "O78": [3.27, 5.46, 10.36], "O80": [-0.52, 5.22, -0.75], "O81": [1.87, 1.67, 7.42], "O85": [5.79, 3.74, 11.21], "O86": [4.63, 1.9, 8.67], "O94": [1.15, 6.84, 0.3], "O95": [5.37, 7.1, 10.42], "O103": [7.44, 8.41, 9.61], "O105": [7.97, 7.36, 3.04], "Zn109": [3.07, 13.87, 0.13]}}, {"charge": "0", "unpaired_electrons": 0, "carriers": "on or beside the defect", "lowest_of_the_charges_tried_at_fermi_levels": "above 4.16 eV", "formation_energy_in_r2scan_ev": 1.65, "bonds_of_the_added_Zn": "O at 2.04, O at 2.07, Hf at 2.71, Hf at 2.90 Å", "unpaired_electrons_tried_in_either_method": [0, 2], "starts": {"HSE06": 1, "r²SCAN": 45}, "largest_force_ev_per_angstrom": 0.048, "relaxed_positions_of_atoms_that_moved_over_0.15_angstrom": {"Hf2": [10.28, 7.3, -0.14], "Hf3": [4.38, 4.83, 1.4], "Hf6": [0.68, 1.78, 9.19], "Hf14": [5.73, 3.45, 9.35], "Hf24": [7.65, 4.14, 2.09], "O37": [9.25, 5.22, 2.67], "O43": [4.07, 9.09, 9.29], "O45": [1.61, 3.59, 9.25], "O48": [6.75, 5.0, 8.61], "O49": [8.03, 9.25, 1.34], "O50": [5.78, 8.47, 2.42], "O52": [7.46, 2.53, 9.17], "O54": [2.83, 4.86, 4.68], "O57": [8.95, 3.66, 0.61], "O58": [6.64, 10.8, 8.49], "O67": [7.67, 3.91, 4.25], "O68": [8.51, 6.26, 0.1], "O69": [6.26, 5.71, 2.15], "O70": [6.22, 10.84, 0.38], "O76": [0.35, 5.45, 3.64], "O80": [-0.53, 5.22, -0.75], "O82": [4.3, 3.95, 6.94], "O85": [6.01, 3.82, 11.27], "O86": [4.73, 1.87, 8.58], "O95": [5.36, 7.04, 10.43], "O97": [7.36, 2.73, 6.4], "O103": [7.42, 8.39, 9.62], "O104": [2.91, 0.89, 10.26], "O105": [7.99, 7.39, 3.03], "Zn109": [3.53, 13.89, -0.21]}}]}